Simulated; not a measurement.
{"formula": "WIr3", "space_group": "P6_3/mmc", "property": "orbital make-up of the electronic states", "method": {"name": "r²SCAN, with Löwdin's projections of the states", "program": "our DFT code", "known_error": "In our tests on 61 crystals, our DFT code and VASP agreed within 0.05 eV on a centre and 1 point on a share nine times in ten, but another choice of orbitals often changes a share by 10 to 60% of itself, and typically moves a centre by 0.1 eV, or by 0.3 for an early metal's d and 0.7 for a metal's p."}, "notes": ["Our DFT code projects the states on free atoms' orbitals, made orthogonal by Löwdin's method, and our own script averages over energy, so counts and shares are approximate.", "A shell's centre is the mean energy of the middle 80% of its filled states, over all its element's atoms, and its marks are the means around their 10% and 90% points. Its count includes its share of the bonds, so a formally empty shell has one too.", "Energies are from the Fermi level, and states are counted down to −12 eV, or −17 for W 5d. A shell may have gaps between its marks, so its centre is a mean and needn't be a level. Weight in a distant band can pull a mark far out, and the centre too.", "Densities of states are of both spins, and are converged to about 5%, except beside narrow peaks and in dips. Those at the Fermi level are averaged over about 0.1 eV, so beside a steep edge they take in its tail.", "The rest of the states lies in shells that aren't named, such as most elements' outer s, or in no orbital, as between the atoms. Most metals' empty p shells aren't projected on, so their neighbours' counts and shares take in part of that weight.", "These states are calculated without spin–orbit coupling, which would split Ir 5d and W 5d."], "structure": {"cell": {"a": 5.507, "c": 4.399}, "sites": [["W", "2c", "1/3", "2/3", 0.25], ["Ir", "6h", 0.8336, 0.6672, 0.25]], "relaxed_in": "r²SCAN", "starting_structure": "a measured one from the Crystallography Open Database"}, "values": {"filled_shells": {"W 5d": {"electrons_per_atom": 4.8, "centre_eV": -4.1, "lower_mark_eV": -7.3, "upper_mark_eV": -1.4}, "Ir 5d": {"electrons_per_atom": 7.8, "centre_eV": -4.23, "lower_mark_eV": -7.1, "upper_mark_eV": -1.5}}, "states_at_the_fermi_level_per_eV_per_atom": 0.5, "mean_states_per_eV_per_atom_in_ranges_from_the_fermi_level": {"−1.5 to 0 eV": 0.48, "−0.3 to 0 eV": 0.47, "0 to 0.3 eV": 0.59, "0 to 1.5 eV": 0.88}, "shares_at_the_fermi_level_percent": {"Ir 5d": 69, "W 5d": 25, "the rest": 6}, "states_at_the_fermi_level_per_eV_per_atom_of_its_element": {"W 5d": 0.5, "Ir 5d": 0.45}}, "ground_state": {"method": "r²SCAN", "program": "our DFT code", "energy_above_hull_meV_per_atom": 0, "magnetic_order": "none"}, "notes_on_the_results": {"notes": ["Within 1.5 eV of the Fermi level the density of states, per eV and atom and averaged over about 0.1 eV, is highest (1.36) at +0.65 eV. Within 1.5 eV of the Fermi level it is lowest (0.34) at −0.75 eV."]}, "run_times": {"this_property": ["Our DFT code, r²SCAN single point with density of states (8 atoms, 8×8×8 k-mesh, 2,940-point k-mesh for the density of states): 22 s on 4 vCPUs (AMD EPYC)."]}}